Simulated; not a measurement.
{"formula": "Fe2Ni5Cu", "space_group": "I4/mmm", "property": "Bader charges", "method": {"name": "r²SCAN, with Bader's analysis of the density", "program": "our DFT code", "known_error": "In our tests on over 100 crystals, our DFT code's and VASP's mean charges of an element differed by 0.01 e in the median, and by about 0.3 e at most, in perchlorates, where our DFT code's match a calculation with all the electrons."}, "notes": ["A Bader charge is not an oxidation state: in a salt it's usually smaller, and in an alloy it also counts how the atoms share the space.", "Our own script averages the atoms' charges, and gives any maximum of the density on a bond between two like atoms of a non-metal or metalloid to those atoms.", "Electrons between the atoms, as in an electride, count as an atom's unless the density has a maximum there.", "The remaining notes are on the crystal's structure and ground state.", "r²SCAN puts the magnetic metals Cr, Fe and Co too low in energy beside many of their compounds, so one that has been made can seem unstable, most of all where that element is among its competing phases.", "r²SCAN can give a metal moments that are too large, or that the real one lacks, and can choose the wrong order."], "values": {"mean_charges_e": {"Fe": 0.51, "Ni": -0.19, "Cu": -0.1}, "mean_basin_volumes_Å3": {"Fe": 10.3, "Ni": 11.3, "Cu": 10.9}}, "structure": {"cell": {"a": 5.037, "c": 6.921}, "sites": [["Fe", "4c", 0, 0.5, 0], ["Ni", "2a", 0, 0, 0], ["Ni", "8f", 0.25, 0.25, 0.25], ["Cu", "2b", 0, 0, 0.5]], "relaxed_in": "r²SCAN", "starting_structure": "a calculated one from the Alexandria database"}, "ground_state": {"method": "r²SCAN", "program": "our DFT code", "energy_above_hull_meV_per_atom": 35, "magnetic_order": "ferromagnetic"}, "run_times": {"this_property": ["Our DFT code, r²SCAN single point with Bader charges (8 atoms, 10×10×10 k-mesh, spin-polarised): 88 s on 4 vCPUs (AMD EPYC)."]}}